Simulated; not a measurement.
{"formula": "Ba2Pd2Cu15", "space_group": "R-3m", "property": "electric field gradients and quadrupole couplings", "method": {"name": "r²SCAN", "program": "our DFT code", "known_error": "In our tests on 74 crystals, 83 quadrupole couplings of various elements lay typically 10% from the measured ones, and within 25% four times in five, though small ones can be far off."}, "notes": ["The gradients are for atoms at rest. Vzz is the tensor's principal value of largest size. A coupling is the size of eQVzz/h, for the isotope's tabulated quadrupole moment Q (Stone, IAEA, INDC(NDS)-0833, 2021). A site's number counts its element's sites in the structure's order.", "The gradient at Pd is what is left of large parts that cancel. In our repeats of gradients over 0.3 × 10²¹ V/m² that passed our other checks, our DFT code's and VASP's sizes differed by over a quarter at 3 of 36 sites of Pd and 12 of 55 of Pt."], "caution": "Some of these results are doubtful; see the notes after them.", "values": {"sites": {"Ba": {"Vzz_1e21_V_per_m2": 5.7, "asymmetry": 0.0, "isotope": "137Ba", "quadrupole_coupling_size_MHz": 32.5, "highest_NQR_line_MHz": 16.3}, "Pd": {"Vzz_1e21_V_per_m2": 4.82, "asymmetry": 0.0, "isotope": "105Pd", "quadrupole_coupling_size_MHz": 77.0, "highest_NQR_line_MHz": 23.1}, "Cu1": {"Vzz_1e21_V_per_m2": 4.63, "asymmetry": 0.12, "Vzz_axis": "at 55° to its shortest bond (to Cu)", "isotope": "63Cu", "quadrupole_coupling_size_MHz": 24.6, "highest_NQR_line_MHz": 12.3}, "Cu2": {"Vzz_1e21_V_per_m2": -3.27, "asymmetry": 0.74, "Vzz_axis": "along c", "isotope": "63Cu", "quadrupole_coupling_size_MHz": 17.4, "highest_NQR_line_MHz": 9.46}, "Cu3": {"Vzz_1e21_V_per_m2": 3.95, "asymmetry": 0.95, "Vzz_axis": "at 71° to its shortest bond (to Cu)", "isotope": "63Cu", "quadrupole_coupling_size_MHz": 21.0, "highest_NQR_line_MHz": 12.0}}}, "structure": {"cell": {"a": 8.847, "c": 12.594}, "sites": [["Ba", "6c", 0, 0, 0.3437], ["Pd", "6c", 0, 0, 0.1034], ["Cu", "9d", 0.5, 0, 0.5], ["Cu", "18f", 0.2822, 0, 0], ["Cu", "18h", 0.1709, 0.8291, 0.4916]], "relaxed_in": "r²SCAN", "starting_structure": "a guess, made by putting other elements into a known structure and scaling its cell"}, "ground_state": {"method": "r²SCAN", "program": "our DFT code", "energy_above_hull_meV_per_atom": 100, "magnetic_order": "none"}, "notes_on_the_results": {"notes": ["By Löwdin's projections, Cu1's d orbitals hold 9.78 electrons, and dxy + dx²−y² − (dxz + dyz)/2 − dz² is 0.00, with z along the axis of Vzz; Cu2's d orbitals hold 9.80 electrons, and dxy + dx²−y² − (dxz + dyz)/2 − dz² is +0.01, with z along the axis of Vzz; Cu3's d orbitals hold 9.78 electrons, and dxy + dx²−y² − (dxz + dyz)/2 − dz² is −0.01, with z along the axis of Vzz. These counts move charge from anions to cations, so they compare only between sites with like neighbours, and to about 0.03 electron. A positive imbalance makes Vzz more positive, but uneven p orbitals, which aren't counted, often outweigh it.", "At Ba and Pd, a coarser mesh of k-points may change the gradient by up to a quarter, or by 0.04 × 10²¹ V/m² where it is small.", "Where the asymmetry is near 1, Vzz's sign and axis say little."]}, "run_times": {"this_property": ["Our DFT code, r²SCAN single point with electric field gradients, 2 runs (19 atoms): 35 s (400 k-points) and 55 s (864 k-points) on 16 vCPUs (Intel Xeon).", "Our DFT code, r²SCAN single point (19 atoms, 400 k-points): 38 s on 16 vCPUs (Intel Xeon).", "Together these used 34 vCPU-minutes."]}}